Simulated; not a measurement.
{"formula": "C5H4INO", "space_group": "P2_1/c", "property": "electric field gradients and quadrupole couplings", "method": {"name": "r²SCAN+rVV10", "program": "dft", "known_error": "In our tests on 74 crystals, 83 quadrupole couplings of various elements lay typically 10% from the measured ones, and within 25% four times in five, though small ones can be far off."}, "notes": ["The gradients are for atoms at rest. Vzz is the tensor's principal value of largest size. A coupling is the size of eQVzz/h, for the isotope's tabulated quadrupole moment Q (Stone, IAEA, INDC(NDS)-0833, 2021). A site's number counts its element's sites in the structure's order.", "Spin–orbit coupling is left out, which can move the gradients at and beside I. In our tests it moved some heavy elements' by next to nothing, and Bi's in Bi₂Se₃ by over half.", "Our tests had no ²H, and no ¹⁴N in a molecule. Where water or a CH₃, NH₃ or NH₄ group turns, a measured coupling is an average, and can be far smaller.", "The remaining notes are on the crystal's structure and ground state.", "In a crystal of molecules, the gap in r²SCAN+rVV10 was typically 35 to 45% narrower than by G₀W₀ in our tests."], "caution": "Some of these results are doubtful; see the notes after them.", "structure": {"cell": {"a": 9.321, "b": 5.062, "c": 13.014, "beta": 87.79}, "sites": [["C", "4e", 0.1655, 0.0003, 0.3752], ["C", "4e", 0.1773, 0.1826, 0.1209], ["C", "4e", 0.2, 0.1594, 0.5315], ["C", "4e", 0.2817, 0.6344, 0.915], ["C", "4e", 0.3037, 0.5369, 0.0135], ["H", "4e", 0.0376, 0.1903, 0.9347], ["H", "4e", 0.1157, 0.5219, 0.802], ["H", "4e", 0.2505, 0.2266, 0.1832], ["H", "4e", 0.3841, 0.5973, 0.0662], ["O", "4e", 0.0846, 0.0097, 0.1329], ["N", "4e", 0.1183, 0.1761, 0.446], ["I", "4e", 0.4038, 0.5856, 0.3343]], "relaxed_in": "r²SCAN+rVV10", "starting_structure": "a measured one from the Crystallography Open Database"}, "values": {"sites": {"C1": {"Vzz_1e21_V_per_m2": -2.53, "asymmetry": 0.41}, "C2": {"Vzz_1e21_V_per_m2": 4.6, "asymmetry": 0.36}, "C3": {"Vzz_1e21_V_per_m2": -1.84, "asymmetry": 0.88}, "C4": {"Vzz_1e21_V_per_m2": 2.19, "asymmetry": 0.76}, "C5": {"Vzz_1e21_V_per_m2": 2.26, "asymmetry": 0.23}, "H1": {"Vzz_1e21_V_per_m2": 2.85, "asymmetry": 0.15, "isotope": "2H", "quadrupole_coupling_size_MHz": 0.197, "highest_NQR_line_MHz": 0.155}, "H2": {"Vzz_1e21_V_per_m2": 2.72, "asymmetry": 0.07, "isotope": "2H", "quadrupole_coupling_size_MHz": 0.188, "highest_NQR_line_MHz": 0.144}, "H3": {"Vzz_1e21_V_per_m2": 2.49, "asymmetry": 0.06, "isotope": "2H", "quadrupole_coupling_size_MHz": 0.172, "highest_NQR_line_MHz": 0.132}, "H4": {"Vzz_1e21_V_per_m2": 2.96, "asymmetry": 0.06, "isotope": "2H", "quadrupole_coupling_size_MHz": 0.204, "highest_NQR_line_MHz": 0.156}, "O": {"Vzz_1e21_V_per_m2": -15.9, "asymmetry": 0.01, "isotope": "17O", "quadrupole_coupling_size_MHz": 9.85, "highest_NQR_line_MHz": 2.96}, "N": {"Vzz_1e21_V_per_m2": -3.88, "asymmetry": 0.6, "isotope": "14N", "quadrupole_coupling_size_MHz": 1.92, "highest_NQR_line_MHz": 1.73}, "I": {"Vzz_1e21_V_per_m2": 110, "asymmetry": 0.07, "Vzz_axis": "towards a neighbouring C", "isotope": "127I", "quadrupole_coupling_size_MHz": 1836, "highest_NQR_line_MHz": 550}}}, "ground_state": {"method": "r²SCAN+rVV10", "program": "dft", "energy_above_hull_meV_per_atom": 331, "magnetic_order": "none"}, "notes_on_the_results": {"notes": ["Among the atoms of I, Vzz lies along 2 different directions.", "By Löwdin's projections, I's p orbital along the axis of Vzz holds 1.09 electrons, and the two across it 1.94 each on average. These counts move charge from anions to cations, so they compare only between sites with like neighbours, and to about 0.03 electron. In our tests such counts followed large changes of a gradient, but not always those of about 10%.", "Where the asymmetry is near 1, Vzz's sign and axis say little.", "The remaining notes are on the crystal's structure and ground state.", "Its volume ends 6% smaller and its cell's a ends 9% shorter than in the measured structure from which it began. The calculation leaves out thermal and zero-point expansion.", "Another structure of this formula, in space group Pna2_1, made of separate C₅H₄ONI molecules whose atoms are bonded differently, lies 19 meV per atom below the crystal."]}, "run_times": {"this_property": ["r²SCAN+rVV10 single point with electric field gradients (48 atoms, 60 k-points): 19 s on 16 vCPUs (Intel Xeon).", "r²SCAN+rVV10 single point (48 atoms, 60 k-points): 53 s on 16 vCPUs (Intel Xeon).", "Together these used 19 vCPU-minutes."]}}